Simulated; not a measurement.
{"formula": "Te2Se", "space_group": "R3m", "property": "surface energy and band edges", "of": {"face": "(0 0 0 1)", "terminations": ["Se, with Te at 1.61 Å beneath it as cut", "Te, with Te at 1.88 Å and Se at 3.48 Å beneath it as cut"]}, "method": {"name": "r²SCAN+rVV10 on a slab", "program": "dft"}, "notes": ["The cut breaks no bond between nearest neighbours.", "The slab's two sides differ, so its energy and stress are their means, and any pair of numbers is in the order of the terminations.", "The slab is bare and stoichiometric. A learned potential (PET-OMat) chose its cut.", "The values leave out spin–orbit coupling.", "The remaining notes are on the crystal's structure and ground state.", "Without spin–orbit coupling, a narrow gap in r²SCAN+rVV10 of a compound of Sb, Te, Hg or Tl can be too wide as well as too narrow.", "With spin–orbit coupling a gap in r²SCAN+rVV10 is usually too narrow, so it needn't be nearer the real one than the gap without."], "caution": "Some of these results are doubtful; see the notes after them.", "structure": {"cell": {"a": 4.064, "c": 19.471}, "sites": [["Te", "3a", 0, 0, 0], ["Te", "3a", 0, 0, 0.237], ["Se", "3a", 0, 0, 0.4878]], "relaxed_in": "r²SCAN+rVV10", "starting_structure": "a calculated one from the Open Quantum Materials Database", "slab": {"atoms": 9, "thickness_A": 19.5, "surface_cell": {"a": 4.06, "b": 4.06, "gamma": 120.0}}}, "values": {"mean_surface_energy_J_per_m2": null, "ionisation_energy_eV": null, "electron_affinity_eV": null}, "ground_state": {"method": "r²SCAN+rVV10", "program": "dft", "energy_above_hull_meV_per_atom": 61, "magnetic_order": "none"}, "notes_on_the_results": {"notes": ["As cut, the slab seems to have an electric field inside, from a polar cut or from charge that passes between its sides, and it wasn't relaxed. Another termination of this face needn't have one. Such a field tilts a slab's levels, and makes its energy depend on its thickness. So its figures are unreliable, and none is given as a value.", "The remaining notes are on the crystal's structure and ground state.", "The crystal lies 61 meV per atom above another structure of this formula, one from our own calculations in space group C2, whose strongest bonds, judged by their lengths, form chains."], "on_the_method": {"known_error": "None applies, since it gives no value."}}, "run_times": {"this_property": ["The learned potential PET-OMat, first guess at the structure, which DFT may not use (3 atoms): 9 s on 4 vCPUs (AMD EPYC).", "The learned potential PET-OMat, screening and relaxations of candidate slabs, 2 runs (at most 128 atoms): 48 s (1 face) and 1.7 min (12 faces) on 16 vCPUs (AMD EPYC).", "r²SCAN+rVV10 single point, 4 runs: from 12 s (3 atoms, 294 k-points) to 35 s (24 atoms, 9 k-points, cell with vacuum) on 4 vCPUs (AMD EPYC), summing to 78 s.", "r²SCAN+rVV10 single point, 6 runs: from 12 s (6 atoms, 255 k-points) to 97 s (66 atoms, 15 k-points, cell with vacuum) on 16 vCPUs (AMD EPYC), summing to 4.0 min.", "r²SCAN+rVV10 relaxation in a fixed cell, 4 runs (cell with vacuum): from 75 s (24 atoms, 16 k-points, 12 steps) to 3.4 min (48 atoms, 8 k-points, 14 steps) on 16 vCPUs (AMD EPYC), summing to 8.8 min.", "r²SCAN+rVV10 single point with band energies, 2 runs (cell with vacuum): 67 s (33 atoms, 20 k-points, bands at 20 k-points) and 3.9 min (66 atoms, 15 k-points, bands at 17 k-points) on 16 vCPUs (AMD EPYC).", "r²SCAN+rVV10 single point with band energies (3 atoms, 196 k-points, bands at 1 k-point): 8 s on 4 vCPUs (AMD EPYC).", "HSE06 single point with band energies (3 atoms, 196 k-points, bands at 5 k-points): 18 s on 16 vCPUs (AMD EPYC).", "HSE06 single point, 2 runs (cell with vacuum): 73 s (24 atoms, 9 k-points) and 6.2 min (48 atoms, 6 k-points) on 16 vCPUs.", "Together these used 7.6 vCPU-hours.", "These runs were for 3 cuts of its faces together."]}}